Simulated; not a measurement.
{"formula": "YbRh", "space_group": "Pm-3m", "property": "surface energy and work function", "of": {"face": "(1 1 0)", "termination": "YbRh, with YbRh at 2.38 Å beneath it as cut"}, "method": {"name": "r²SCAN on a slab", "program": "dft", "known_error": "In our r²SCAN tests on four faces of Fe and Ni, work functions were 0.25 to 1.0 eV too low, and Fe's mean surface energy matched measurement; other magnets' are untested."}, "notes": ["The slab was started in the crystal's magnetic order, and no other was tried at the face.", "Its f electrons can settle in other orbitals than the crystal's, which isn't checked directly. In our tests that moved a metal's surface energy by about 0.1 J/m², and made an oxide's far too high.", "The surface stress is rough: in our test on one face of a metal, it went from 0.8 to 1.9 N/m with the mesh and the thickness.", "The moments are sizes, for each element's outermost atoms, however deep those lie. Each is within a sphere whose radius is about 0.4 of its atom's shortest bond, so a change in that bond at the face changes the value by that alone.", "The cut breaks 25.0 Yb–Rh (2.91 Å), 12.5 Rh–Rh (3.36 Å) and 12.5 Yb–Yb (3.36 Å) bonds per nm², for the two new faces together.", "The slab is bare and stoichiometric. A learned potential (PET-OMat) chose its cut and starting positions, from which r²SCAN relaxed it. A reconstruction may have been missed, and no other thickness was tried.", "The values leave out spin–orbit coupling.", "The remaining notes are on the crystal's structure and ground state.", "r²SCAN binds trivalent Yb too weakly, by about 0.6 eV for each Yb atom beyond its usual error, and divalent YbCl₂ by 0.4, in our tests against measurement. It also puts Yb's filled 4f levels too high, which narrows the gap of a compound of divalent Yb or closes it.", "r²SCAN can give a metal moments that are too large, or that the real one lacks, and can choose the wrong order."], "caution": "Some of these results are doubtful; see the notes after them.", "values": {"surface_energy_J_per_m2": 1.38, "work_function_eV": 3.46, "tensile_surface_stress_averaged_over_directions_N_per_m": 1.7, "outer_atoms_move_out_from_slab_middle_A": {"Yb": 0.09, "Rh": -0.21}, "moment_within_spheres_of_topmost_atoms_μB": {"Yb": 0.39}, "their_moment_within_spheres_in_the_crystal_μB": {"Yb": 0.55}}, "structure": {"cell": {"a": 3.361}, "sites": [["Yb", "1a", 0, 0, 0], ["Rh", "1b", 0.5, 0.5, 0.5]], "relaxed_in": "r²SCAN", "starting_structure": "a calculated one from the Materials Project", "slab": {"atoms": 14, "thickness_A": 16.6, "surface_cell": {"a": 3.36, "b": 4.75, "gamma": 90.0}}}, "ground_state": {"method": "r²SCAN", "program": "dft", "energy_above_hull_meV_per_atom": 0, "magnetic_order": "ferromagnetic"}, "notes_on_the_results": {"notes": ["Those differ slightly, which adds to the error of any difference between the runs, and can by itself fail a check."]}, "run_times": {"this_property": ["The learned potential PET-OMat, first guess at the structure, which DFT may not use (2 atoms): 7 s on 4 vCPUs (AMD EPYC).", "The learned potential PET-OMat, screening and relaxations of candidate slabs, 3 runs (at most 96 atoms): from 22 s (1 face) to 38 s (7 faces) on 16 vCPUs (AMD EPYC), summing to 83 s.", "r²SCAN relaxation in a fixed cell, 4 runs (spin-polarised, cell with vacuum): from 33 s (14 atoms, 88 k-points, 4 steps) to 2.2 min (28 atoms, 40 k-points, 5 steps) on 16 vCPUs (AMD EPYC), summing to 4.2 min.", "r²SCAN single point, 4 runs (spin-polarised, cell with vacuum): from 50 s (14 atoms, 204 k-points) to 2.4 min (28 atoms, 84 k-points) on 16 vCPUs (AMD EPYC), summing to 4.9 min.", "r²SCAN single point, 4 runs (spin-polarised): from 29 s (4 atoms, 2,880 k-points) to 2.7 min (4 atoms, 2,856 k-points) on 4 vCPUs (AMD EPYC), summing to 5.2 min.", "r²SCAN relaxation in a fixed cell (14 atoms, 64 k-points, spin-polarised, cell with vacuum, 5 steps): 22 min on 16 vCPUs (AMD EPYC).", "r²SCAN single point (14 atoms, 144 k-points, spin-polarised, cell with vacuum): 22 min on 16 vCPUs (AMD EPYC).", "Together these used 15 vCPU-hours.", "These runs were for 5 cuts of its faces together."]}}